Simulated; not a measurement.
{"formula": "VNi3", "space_group": "I4/mmm", "property": "surface energy and work function", "of": {"face": "(1 0 1)", "termination": "half a plane of Ni, with Ni at 0.78 Å and V at 1.57 Å beneath it as cut"}, "method": {"name": "r²SCAN on a slab", "program": "dft", "known_error": "In our r²SCAN tests, work functions were 0.2 eV too low on average and up to 0.7 (37 faces of 16 crystals), and five elements' mean surface energies within 21% of measurement; compounds' are untested."}, "notes": ["The slab has no spin, so any moment that Ni would take up at the face is left out.", "The surface stress is rough: in our test on one face of a metal, it went from 0.8 to 1.9 N/m with the mesh and the thickness.", "The cut leaves half of one plane on each side, and a face that ends in a whole plane can have very different values.", "The cut breaks 43.3 Ni–Ni (2.47 to 2.49 Å) and 28.9 V–Ni (2.47 to 2.49 Å) bonds per nm², for the two new faces together.", "The slab is bare and stoichiometric. A learned potential (PET-OMat) chose its cut and starting positions, from which r²SCAN relaxed it. A reconstruction may have been missed, and no other thickness was tried."], "structure": {"cell": {"a": 3.49, "c": 7.131}, "sites": [["V", "2a", 0, 0, 0], ["Ni", "2b", 0, 0, 0.5], ["Ni", "4d", 0, 0.5, 0.25]], "relaxed_in": "r²SCAN", "starting_structure": "a measured one from the Crystallography Open Database", "slab": {"atoms": 40, "thickness_A": 15.7, "surface_cell": {"a": 3.49, "b": 7.94, "gamma": 90.0}}}, "values": {"surface_energy_J_per_m2": 3.15, "work_function_eV": 4.65, "tensile_surface_stress_averaged_over_directions_N_per_m": 2.6, "outer_atoms_move_out_from_slab_middle_A": {"Ni": -0.12}}, "ground_state": {"method": "r²SCAN", "program": "dft", "energy_above_hull_meV_per_atom": 0, "magnetic_order": "none"}, "notes_on_the_results": {"notes": ["Another cut of this face gives 3.18 J/m², as the mean of its two sides."]}, "run_times": {"this_property": ["The learned potential PET-OMat, first guess at the structure, which DFT may not use (4 atoms): 12 s on 4 vCPUs (AMD EPYC).", "The learned potential PET-OMat, screening and relaxations of candidate slabs, 3 runs (at most 112 atoms): from 23 s (1 face) to 82 s (13 faces) on 16 vCPUs (AMD EPYC), summing to 2.3 min.", "r²SCAN relaxation in a fixed cell, 4 runs (cell with vacuum, 4 steps): from 37 s (16 atoms, 121 k-points) to 7.1 min (40 atoms, 55 k-points) on 16 vCPUs, summing to 11 min.", "r²SCAN single point, 3 runs (cell with vacuum): from 50 s (20 atoms, 256 k-points) to 88 s (40 atoms, 112 k-points) on 16 vCPUs (AMD EPYC), summing to 3.7 min.", "r²SCAN single point, 5 runs: from 39 s (4 atoms, 4,864 k-points) to 3.0 min (16 atoms, 256 k-points, cell with vacuum) on 4 vCPUs, summing to 11 min.", "Together these used 5.1 vCPU-hours.", "These runs were for 4 cuts of its faces together."]}}